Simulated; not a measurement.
{"formula": "Ba2MgGa3Al4", "space_group": "P-4m2", "property": "electric field gradients and quadrupole couplings", "method": {"name": "r²SCAN", "program": "dft", "known_error": "In our tests on 74 crystals, 83 quadrupole couplings of various elements lay typically 10% from the measured ones, and within 25% four times in five, though small ones can be far off."}, "notes": ["The gradients are for atoms at rest. Vzz is the tensor's principal value of largest size. A coupling is the size of eQVzz/h, for the isotope's tabulated quadrupole moment Q (Stone, IAEA, INDC(NDS)-0833, 2021). A site's number counts its element's sites in the structure's order."], "caution": "Some of these results are doubtful; see the notes after them.", "values": {"sites": {"Ba": {"Vzz_1e21_V_per_m2": 4.74, "asymmetry": 0.87, "isotope": "137Ba", "quadrupole_coupling_size_MHz": 27.0, "highest_NQR_line_MHz": 15.1}, "Mg": {"Vzz_1e21_V_per_m2": -1.78, "asymmetry": 0.0, "isotope": "25Mg", "quadrupole_coupling_size_MHz": 8.55, "highest_NQR_line_MHz": 2.56}, "Ga1": {"Vzz_1e21_V_per_m2": -2.88, "asymmetry": 0.0, "isotope": "69Ga", "quadrupole_coupling_size_MHz": 11.9, "highest_NQR_line_MHz": 5.96}, "Ga2": {"Vzz_1e21_V_per_m2": -0.36, "asymmetry": 0.76, "isotope": "69Ga", "quadrupole_coupling_size_MHz": 1.47, "highest_NQR_line_MHz": 0.805}, "Al1": {"Vzz_1e21_V_per_m2": -1.63, "asymmetry": 0.0, "Vzz_axis": "along c", "isotope": "27Al", "quadrupole_coupling_size_MHz": 5.76, "highest_NQR_line_MHz": 1.73}, "Al2": {"Vzz_1e21_V_per_m2": -1.84, "asymmetry": 0.0, "Vzz_axis": "along c", "isotope": "27Al", "quadrupole_coupling_size_MHz": 6.54, "highest_NQR_line_MHz": 1.96}, "Al3": {"Vzz_1e21_V_per_m2": -1.09, "asymmetry": 0.92, "Vzz_axis": "at right angles to c", "isotope": "27Al", "quadrupole_coupling_size_MHz": 3.86, "highest_NQR_line_MHz": 1.03}}}, "structure": {"cell": {"a": 4.547, "c": 11.352}, "sites": [["Ba", "2g", 0, 0.5, 0.258], ["Mg", "1a", 0, 0, 0], ["Ga", "1b", 0.5, 0.5, 0], ["Ga", "2g", 0, 0.5, 0.6277], ["Al", "1c", 0.5, 0.5, 0.5], ["Al", "1d", 0, 0, 0.5], ["Al", "2g", 0, 0.5, 0.8614]], "relaxed_in": "r²SCAN", "starting_structure": "a calculated one from the Alexandria database"}, "ground_state": {"method": "r²SCAN", "program": "dft", "energy_above_hull_meV_per_atom": 36, "magnetic_order": "none"}, "notes_on_the_results": {"notes": ["By Löwdin's projections, Al1's p orbital along the axis of Vzz holds 0.70 electrons, and the two across it 0.61 each on average; Al2's p orbital along the axis of Vzz holds 0.71 electrons, and the two across it 0.60 each on average; Al3's p orbital along the axis of Vzz holds 0.94 electrons, and the two across it 0.72 each on average. These counts move charge from anions to cations, so they compare only between sites with like neighbours, and to about 0.03 electron. In our tests such counts followed large changes of a gradient, but not always those of about 10%.", "At Ba, Mg, Ga1 and Ga2, a coarser mesh of k-points may change the gradient by up to a quarter, or by 0.04 × 10²¹ V/m² where it is small.", "Where the asymmetry is near 1, Vzz's sign and axis say little."]}, "run_times": {"this_property": ["r²SCAN single point with electric field gradients (10 atoms, 1,620 k-points): 19 s on 16 vCPUs (AMD EPYC).", "r²SCAN single point with electric field gradients (10 atoms, 784 k-points): 35 s on 4 vCPUs (AMD EPYC).", "r²SCAN single point (10 atoms, 384 k-points): 33 s on 4 vCPUs (AMD EPYC).", "Together these used 9.6 vCPU-minutes."]}}